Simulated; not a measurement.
{"formula": "Zn2SiO4", "space_group": "Pnma", "property": "quasiparticle band gap", "method": {"name": "G₀W₀ from r²SCAN with the DFT code's correction for the incomplete basis and the self-energy's off-diagonal terms, without phonons or spin–orbit coupling, but for the values that name the coupling", "program": "The DFT code, with the basis correction and the off-diagonal terms from", "known_error": "In our tests on 8 compounds of Zn, G₀W₀ from r²SCAN with the basis correction and the self-energy's diagonal alone missed 4 measured band gaps by 0.3 eV on average (by 11% in the median) and by 0.6 at worst, and was too wide in 3 and too narrow in 1. It lay from 0.13 eV below to 1.20 eV above the 4 measured optical gaps, which excitons can lower, and differed from them by 18% in the median. Spin–orbit coupling was included in those tests. This record also has the off-diagonal terms, which usually narrow the gaps of Zn's oxides. With them and with spin–orbit coupling, in 3 compounds of Zn, G₀W₀ from r²SCAN missed 3 measured band gaps by 0.2 eV on average (by 9% in the median) and by 0.3 at worst, and was too wide in 2 and too narrow in 1."}, "notes": ["For the gap with spin–orbit coupling, each band edge is moved as the coupling moves it in r²SCAN.", "Excitons absorb light below this gap: by some tens of meV in a covalent semiconductor, by up to several tenths of an eV in an oxide, and by 1 to 4 eV where molecular ions or separate groups, such as NO₂⁻ or VO₄³⁻, hold them.", "The remaining notes are on the crystal's structure and ground state.", "The measured crystal that matches it was made under high pressure, and may be only metastable at normal pressure.", "A real form can lie above another if it is made at high pressure or temperature. DFT can also misrank two forms, as r²SCAN puts rutile above anatase, and hcp Co above bcc."], "caution": "The crystal's structure or ground state is in some doubt; see the notes after the results.", "values": {"band_gap_eV": 5.95, "gap_type": "direct", "valence_top_at": "Γ", "conduction_bottom_at": "Γ", "least_direct_gap_eV": 5.95, "numerical_error_eV": 0.25, "quasiparticle_weight_at_valence_top": 0.79, "quasiparticle_weight_at_conduction_bottom": 0.85, "gap_between_the_same_states_in_r²SCAN_eV": 3.37, "gap_between_the_same_states_with_bare_exchange_eV": 13.7, "band_gap_with_spin_orbit_eV": 5.95, "least_direct_gap_with_spin_orbit_eV": 5.95}, "measured": ["Measured on Zn2SiO4 (willemite, R-3): band gap 5.4 eV."], "structure": {"cell": {"a": 10.279, "b": 6.657, "c": 5.064}, "sites": [["Zn", "8d", 0.156, 0.0004, 0.1755], ["Si", "4c", 0.4079, 0.25, 0.1767], ["O", "4c", 0.0606, 0.25, 0.2383], ["O", "4c", 0.3878, 0.25, 0.8567], ["O", "8d", 0.1629, 0.5497, 0.795]], "relaxed_in": "r²SCAN", "starting_structure": "a measured one from the Crystallography Open Database"}, "ground_state": {"method": "r²SCAN", "program": "dft", "energy_above_hull_meV_per_atom": 14, "band_gap_eV": 3.37, "magnetic_order": "none"}, "notes_on_the_results": {"notes": ["On 18 k-points, with the screening and the empty bands cut off at 100 eV, G₀W₀'s gap is an unconverged 5.42 eV between the two states that form the edges with the basis correction, but before the bands mix. Extrapolating the mesh, from 8 and 18 points, changes that by −0.01 eV. The DFT code's own correction for the incomplete basis, taken from two further runs on that finer mesh, one without it and one with it and with the program's own choice of bands and screening cutoff, changes it by +0.63 eV. The self-energy's off-diagonal terms, which let the bands mix, are from one more run on that mesh, and change the gap by −0.09 eV. The numerical error is about ±0.25 eV, mostly from the basis. The basis's share of that error isn't measured for this crystal, but is taken as 40% of the correction, and at least 0.25 eV. That of the mixing isn't estimated, and is left out.", "Where r²SCAN mixes Zn's filled 3d levels into the valence top, the off-diagonal terms can undo part of that and raise the top, though no second code has checked by how much.", "The weights Z, the gaps between the same states and any remark on the bands' order are for the states before they mix.", "The compact d levels of Zn converge very slowly with the basis in GW, so where they form a band edge, the gap rests on the DFT code's correction for that basis, and may be off by a few tenths of an eV. Its accuracy isn't established for Zn, where the error may be larger.", "Spin–orbit coupling changes r²SCAN's gap by under 0.02 eV.", "The quasiparticle equation is linearised, but for the off-diagonal terms' effect, which is the difference between its roots with and without them. The weights Z are from the runs without the basis correction.", "The DFT code gives the quasiparticle levels and their correction for the basis, and our own scripts extrapolate them in k-points and interpolate them onto a denser mesh of k-points.", "The remaining notes are on the crystal's structure and ground state.", "The crystal lies 14 meV per atom above another structure of this formula, a measured one (COD 9007627) in space group R-3."]}, "run_times": {"this_property": ["G₀W₀@r²SCAN quasiparticle energies with their ground state (28 atoms, 8 k-points, 891 bands, 100 eV screening cutoff): 64 s on 4 vCPUs (AMD EPYC).", "G₀W₀@r²SCAN quasiparticle energies with their ground state (28 atoms, 18 k-points, 891 bands, 100 eV screening cutoff): 29 s on 16 vCPUs (AMD EPYC).", "r²SCAN single point with band energies (28 atoms, 36 k-points, bands at 7 k-points): 17 s on 4 vCPUs (AMD EPYC).", "G₀W₀@r²SCAN quasiparticle energies without the basis correction, with their ground state (28 atoms, 18 k-points, 891 bands, 100 eV screening cutoff): 4.9 min on 4 vCPUs (Intel Xeon).", "G₀W₀@r²SCAN quasiparticle energies with the basis correction, with their ground state (28 atoms, 18 k-points, 560 bands, 101 eV screening cutoff): 4.5 min on 4 vCPUs (Intel Xeon).", "G₀W₀@r²SCAN quasiparticle energies with the basis correction and off-diagonal terms, with their ground state (28 atoms, 18 k-points, 560 bands, 101 eV screening cutoff): 2.1 min on 4 vCPUs (Intel Xeon).", "r²SCAN+SOC single point with band energies (28 atoms, 36 k-points, with a search for the band edges over many further k-points): 54 s on 16 vCPUs (AMD EPYC).", "Together these used 73 vCPU-minutes."]}}